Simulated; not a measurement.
{"formula": "CsGeBr3", "space_group": "R3m", "property": "Pockels effect", "method": {"name": "r²SCAN perturbation theory for χ⁽²⁾, the Raman tensors and the Born charges, and r²SCAN+rVV10 finite displacements for the vibrations at Γ, in a clamped cell at 0 K and at low optical frequency", "program": "The DFT code, with our own scripts for combining those by Veithen, Gonze and Ghosez's formula", "known_error": "In our tests on three crystals whose gaps in r²SCAN are under 1.5 eV, CdSe's r was 0.9 times the measured one, GaAs's 1.4 times, and CuCl's had the wrong sign."}, "notes": ["r is in Voigt's notation, with x along a and z along c. Symmetry gives the entries that aren't listed, and all change sign in the inverted crystal.", "Each largest value is over all polarisations of the light and directions of the field. The field's sense, which isn't given, is the one that makes r positive, and its parts' signs follow that.", "A field E changes the refractive index n by −n³rE/2.", "A direction in square brackets is a lattice vector's.", "The remaining notes are on the crystal's structure and ground state.", "The gap of a halide in r²SCAN+rVV10 is typically 25 to 35% too narrow, by our tests."], "values": {"largest_r_pm_per_V": 47.0, "largest_n3r_pm_per_V": 536, "largest_n3r_over_the_permittivity_along_the_field_pm_per_V": 37.9, "of_the_largest_r": {"light_polarised": "along [1 −1 −1]", "field": "at θ = 67° from z and φ = 150° from x", "electrons_part_pm_per_V": 4.33, "ions_part_pm_per_V": 42.6, "clamped_permittivity_along_the_field": 14.3, "vibrations_that_give_most": [{"frequency_cm-1": 131, "part_pm_per_V": 37.0, "kinetic_energy": "56% on Ge and 43% on Br"}, {"frequency_cm-1": 160, "part_pm_per_V": 5.84, "kinetic_energy": "56% on Ge and 44% on Br"}]}, "of_the_largest_n3r_over_the_permittivity": {"light_polarised": "along [1 −1 −1]", "field": "at θ = 58° from z and φ = 150° from x", "refractive_index": 2.251, "r_pm_per_V": 46.3, "electrons_part_pm_per_V": 4.55, "ions_part_pm_per_V": 41.7, "clamped_permittivity_along_the_field": 13.9, "vibrations_that_give_most": [{"frequency_cm-1": 131, "part_pm_per_V": 33.9, "kinetic_energy": "56% on Ge and 43% on Br"}, {"frequency_cm-1": 160, "part_pm_per_V": 8.11, "kinetic_energy": "56% on Ge and 44% on Br"}]}, "r_pm_per_V": {"r51": -32.1, "r33": -21.2, "r22": 19.6, "r13": -16.5}, "electrons_parts_pm_per_V": {"r51": -2.68, "r33": -4.44, "r22": 1.19, "r13": -2.62}, "ions_parts_pm_per_V": {"r51": -29.4, "r33": -16.8, "r22": 18.4, "r13": -13.9}, "refractive_indices_for_light_polarised": {"across c": 2.261, "along c": 2.234}}, "structure": {"cell": {"a": 7.827, "c": 9.849}, "sites": [["Cs", "3a", 0, 0, 0], ["Ge", "3a", 0, 0, 0.4767], ["Br", "9b", 0.1606, 0.8394, 0.3423]], "relaxed_in": "r²SCAN+rVV10", "starting_structure": "a calculated one from the Materials Project"}, "ground_state": {"method": "r²SCAN+rVV10", "program": "dft", "energy_above_hull_meV_per_atom": 0, "magnetic_order": "none"}, "notes_on_the_results": {"notes": ["The electrons' response keeps r²SCAN's own gap, which is about 1.2 eV on its k-mesh, though a mesh can miss the band edges. The cell is clamped, as above its acoustic resonances, so the part that a piezoelectric strain adds is left out.", "The product n³r is largest for about the same light and field as r."]}, "run_times": {"this_property": ["r²SCAN DFPT Raman tensors and χ⁽²⁾ with their ground state (5 atoms, 4×4×4 k-mesh, 11×11×11 k-mesh for the density and further k-points of its own for the field's response): 96 s on 16 vCPUs (AMD EPYC).", "r²SCAN+rVV10 finite-difference Γ-point phonons with their ground state (5 atoms, 128 k-points): 23 s on 16 vCPUs (AMD EPYC).", "r²SCAN DFPT permittivity and Born charges with their ground state (5 atoms, 128 k-points, 686-point k-mesh for the density and further k-points of its own for the field's response): 62 s on 4 vCPUs (AMD EPYC).", "Together these used 36 vCPU-minutes."]}}